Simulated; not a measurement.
{"formula": "Y5Ru", "space_group": "P4/mmm", "property": "plasma frequency and Fermi velocity", "method": {"name": "r²SCAN", "program": "The DFT code and BoltzTraP2 26.3.1", "known_error": "In our tests on 28 metals, its plasma frequencies missed the measured ones by 13% in the median and were mostly too high, most of all in the magnets Fe and FeSn, at 1.7 and 2.6 times the measured."}, "notes": ["BoltzTraP2 interpolated the bands from 128 irreducible k-points. The sums over the Fermi surface are at 300 K, without spin–orbit coupling. The plasma frequency is Drude's, unscreened. All electrons are taken to have one mean free path λ, which isn't calculated. Correlations that make electrons heavier are left out.", "These are the figures of the magnetic order that is given, and can change much with that order."], "caution": "The crystal's structure or ground state is in some doubt; see the notes after the results.", "structure": {"cell": {"a": 3.507, "c": 14.148}, "sites": [["Y", "1a", 0, 0, 0], ["Y", "2g", 0, 0, 0.3859], ["Y", "2h", 0.5, 0.5, 0.179], ["Ru", "1d", 0.5, 0.5, 0.5]], "relaxed_in": "r²SCAN", "starting_structure": "a calculated one from the Alexandria database"}, "values": {"plasma_frequency_eV": 1.7, "rms_fermi_velocity_1e5_m_per_s": 1.96, "resistivity_times_mean_free_path_1e-16_ohm_m2": 35.5, "lowest_plasma_frequency_eV": 1.34, "highest_plasma_frequency_eV": 1.86, "resistivity_times_mean_free_path_along_best_axis_1e-16_ohm_m2": 30.0, "resistivity_times_mean_free_path_along_worst_axis_1e-16_ohm_m2": 56.6}, "ground_state": {"method": "r²SCAN", "program": "dft", "energy_above_hull_meV_per_atom": 101, "magnetic_order": "antiferromagnetic"}, "notes_on_the_results": {"notes": ["The plasma frequency is 1.86 eV in the ab plane and 1.34 along c, with a root mean square of 1.70. On their own k-mesh, these sums have 0.84 states per eV and atom at the Fermi level.", "The resistivity times λ is 30.0 × 10⁻¹⁶ Ω m² in the ab plane and 56.6 along c, with a harmonic mean of 35.5.", "The remaining notes are on the crystal's structure and ground state.", "DFT often gives a metal weak moments that the real one lacks, so this one's may not be real.", "Against the structure on which the magnetic orders were first compared, the lowest one's relaxation strains the crystal by up to 2.1% and shifts atoms by up to 0.07 Å."]}, "run_times": {"this_property": ["r²SCAN single point with band energies, 3 runs (6 atoms, 512 k-points, spin-polarised): from 32 s (bands at 57 k-points) to 45 s (bands at 128 k-points) on 16 vCPUs (Intel Xeon), summing to 1.9 min.", "BoltzTraP2, band interpolation and Boltzmann transport, 2 runs (6 atoms, 12 bands): 3 s (57 irreducible k-points) and 4 s (128 irreducible k-points) on 4 vCPUs (AMD EPYC).", "Together these used 32 vCPU-minutes."]}}